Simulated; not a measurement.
{"material": "amorphous SiO₂/largely crystalline HfO₂ with an oxide layer of 50% Al and 50% La", "family": "dipole layers between amorphous silica and largely crystalline hafnia", "design": {"dopant": "Al", "codopant": "La", "share": 50}, "added_cations_1e14_per_cm2": {"Al": 3.63, "La": 3.63}, "method": "Learned potentials made this structure. NEP89 quenched the two films, and PET-MAD relaxed them, and then, with every mass set to 25 u, melted the middle of the stack at 5000 K, held it at 3200 K for 4.5 ps, cooled it to 1400 K in 9 ps and then to 100 K, and relaxed it. r²SCAN at 500 eV (PAW, Γ point, dipole correction) then relaxed it for up to 12 steps, towards 0.12 eV/Å. Atoms tagged 0 stayed where the potentials put them, and those tagged 2 moved as one body. The undoped stacks' and crystalline oxides' values were calculated beforehand in the DFT code, with the same PAW files. A threshold shift is the vacuum step of a blank, which is the same stack with a layer of HfO₂, less this stack's.", "check_against_measurements": "This method missed its check: for six elements, differences between mean shifts were 0.32 V off, where 0.25 was allowed and predicting no change gives 0.44. That supports a large change's direction, and not its size. The other quantities are unchecked. Measured with Al alone, in other stacks: +40 mV for each 10¹⁴/cm² (Suarez-Segovia et al., IEEE Electron Device Letters), and +0.12 V for 0.56 nm of its oxide (Zheng et al., IEEE Transactions on Electron Devices, 2022).", "limits": "There is no silicon channel, gate metal or fixed charge, and the layer was put at the interface by hand. The potentials have no explicit long-range electrostatics. PET-MAD's energies favour large dipoles more than r²SCAN's do, so it probably exaggerates differences between layers. The slab's free faces can set its gap. The melt's height is fixed by an assumed volume for each oxide, which the added thickness mostly repeats.", "note": "This is one small glass. Its step scatters from glass to glass by 0.6 to 1.2 V, depending on the layer, so only the mean of many is a prediction. A state's shares are as the DFT code divides it among the atoms, and another division would give other shares.", "zero_of_the_shifts": "The blank only adds HfO₂ to HfO₂, which should shift nothing, yet its vacuum step lies 0.26 ± 0.05 V from that of the stack with no layer, for an unknown cause. So the zero of these shifts is unsure by about that much, and those from the blank were mostly more negative than the measured ones.", "threshold_shift_of_all_cells_V": {"mean": -0.405, "standard_error": 0.08, "cells": 128, "mean_from_the_stack_with_no_layer": -0.14}, "r2SCAN": {"vacuum_step_hafnia_less_silica_eV": -0.599, "slab_gap_eV": 3.994, "highest_filled_state_shares": {"O": 0.94, "Si": 0.0, "Hf": 0.05, "Al": 0.0, "La": 0.0}, "lowest_empty_state_shares": {"O": 0.25, "Si": 0.01, "Hf": 0.24, "Al": 0.0, "La": 0.49}, "threshold_shift_V": -1.223, "largest_force_left_eV_per_angstrom": 0.463, "dopants": {"Al": {"effective_coordination_number": 4.13, "oxygen_bond_angstrom": 1.788, "share_of_its_oxygens_on_Si": 0.4, "share_of_its_oxygens_on_Hf": 0.6}, "La": {"effective_coordination_number": 6.3, "oxygen_bond_angstrom": 2.506, "share_of_its_oxygens_on_Si": 0.35, "share_of_its_oxygens_on_Hf": 0.73}}, "Si_O_Si_bridges": 41, "oxygens_on_one_Si": 14, "O_O_bonds": 0}, "structure_from_the_learned_potentials": {"cell_angstrom": [10.5, 10.5, 29.0], "elements": "O O Si O O O O O O Si Si Si Si O O Si O Si O O O Si Si O O Si O O Si O O O O Si O Si Si O O Si O O O O O O O O Si O O O Si O O O O Si Si Si Si O Si Si O O O O O Si O O Hf O O Hf O Hf Hf O O O Hf Hf O O Hf O Hf O Hf O O O Hf O Hf O O O O O Hf O O O O O O O O O O O O O O O O Hf O O Hf Hf O O O Hf O O Hf Hf O O O Hf O O Hf Hf O Hf Hf Hf Al O O O O O Al O O La Al O O O O Al O La La La", "tags": "11001001010010001110111011101010100111100110100101100101011000010011101021212121212121112222221211111221222211121111211111121122221122221221212211111111111111111111", "positions_angstrom": [[8.065, 3.199, 12.356], [4.422, 8.334, 9.928], [0.344, 5.976, 6.253], [9.718, 9.804, 5.442], [5.245, 1.881, 10.462], [4.152, 6.838, 7.94], [7.251, 0.693, 5.326], [9.308, 4.776, 10.799], [0.529, 8.757, 7.56], [6.057, 0.585, 11.141], [0.458, 9.596, 8.932], [3.5, 6.407, 6.513], [5.522, 5.551, 11.811], [6.832, 5.11, 6.803], [0.654, 3.058, 7.985], [5.507, 4.121, 6.671], [6.828, 10.413, 9.838], [9.433, 8.874, 11.377], [7.828, 5.983, 9.011], [6.113, 8.684, 7.946], [1.538, 2.179, 10.521], [5.587, 3.329, 9.753], [8.313, 6.051, 10.524], [4.323, 5.068, 6.056], [0.38, 8.822, 12.158], [1.602, 8.118, 11.329], [5.616, 4.838, 13.256], [5.189, 3.599, 8.179], [0.464, 2.084, 9.317], [5.562, 2.706, 5.799], [7.031, 5.952, 11.457], [8.28, 10.356, 7.529], [6.842, 0.947, 12.481], [6.818, 10.139, 8.212], [4.544, 0.043, 5.409], [1.411, 2.022, 12.179], [3.491, 0.809, 14.029], [5.152, 9.854, 11.824], [9.613, 9.499, 9.89], [5.759, 1.071, 5.963], [3.595, 9.379, 7.56], [4.864, 7.046, 12.162], [7.21, 3.423, 9.869], [9.48, 6.137, 7.183], [1.284, 3.498, 12.819], [8.721, 3.647, 7.533], [3.735, 7.748, 5.551], [1.587, 8.846, 9.857], [0.486, 8.895, 5.926], [9.518, 2.275, 10.073], [9.093, 7.312, 11.094], [1.92, 6.02, 6.731], [4.563, 8.34, 8.364], [2.951, 8.376, 19.459], [1.916, 9.595, 5.481], [4.945, 4.573, 10.652], [0.292, 7.362, 5.357], [4.384, 8.494, 11.493], [0.404, 2.682, 17.071], [8.717, 0.44, 6.058], [3.476, 9.358, 5.932], [0.119, 4.393, 5.774], [10.071, 3.192, 6.768], [8.515, 3.288, 10.829], [9.642, 1.796, 6.056], [0.574, 0.648, 8.556], [2.923, 8.641, 12.102], [2.768, 1.208, 12.646], [5.326, 2.681, 18.407], [8.234, 5.179, 7.67], [8.622, 9.564, 12.558], [5.866, 0.78, 7.559], [6.699, 5.952, 22.148], [0.413, 1.051, 16.81], [4.95, 7.065, 21.857], [10.443, 7.396, 17.241], [6.697, 4.579, 23.62], [4.687, 4.288, 19.521], [1.451, 3.288, 23.248], [3.017, 3.264, 19.641], [3.201, 4.579, 23.618], [7.156, 8.609, 18.779], [8.45, 8.538, 23.243], [2.003, 10.138, 16.021], [1.452, 9.793, 21.661], [4.832, 7.986, 17.263], [7.042, 8.012, 16.842], [6.955, 0.688, 19.797], [3.198, 5.952, 22.145], [3.199, 9.829, 23.62], [10.2, 0.705, 22.144], [10.2, 4.581, 23.62], [3.2, 2.138, 23.674], [6.7, 7.388, 23.672], [1.563, 9.931, 19.531], [1.451, 4.543, 21.664], [8.378, 4.824, 16.035], [10.225, 5.624, 20.064], [3.192, 5.811, 19.967], [7.903, 3.67, 18.125], [8.59, 0.406, 17.748], [8.448, 4.543, 21.665], [8.45, 3.288, 23.247], [10.35, 8.631, 18.888], [10.2, 2.14, 23.672], [3.199, 7.388, 23.67], [4.95, 1.817, 21.857], [10.2, 7.391, 23.671], [0.083, 5.927, 15.665], [4.369, 5.184, 17.769], [6.397, 9.053, 15.173], [8.448, 9.793, 21.66], [9.702, 3.324, 16.202], [9.022, 8.646, 16.477], [3.134, 0.515, 20.148], [2.632, 10.431, 17.84], [8.449, 7.068, 21.856], [3.04, 5.713, 15.41], [8.731, 6.208, 17.726], [6.65, 0.418, 14.48], [1.458, 5.826, 17.92], [1.818, 8.103, 16.765], [8.401, 5.059, 19.429], [6.699, 0.702, 22.147], [6.712, 6.308, 15.953], [6.592, 5.547, 19.985], [10.199, 9.831, 23.613], [1.451, 8.538, 23.244], [4.949, 9.79, 21.663], [1.451, 1.82, 21.857], [8.653, 9.806, 19.481], [1.468, 4.439, 19.573], [4.951, 4.541, 21.662], [6.7, 2.138, 23.673], [6.7, 9.829, 23.619], [4.95, 8.536, 23.246], [8.534, 5.185, 14.072], [8.449, 1.819, 21.856], [3.199, 0.702, 22.148], [3.26, 6.941, 18.115], [1.449, 7.068, 21.855], [7.124, 1.826, 18.066], [10.199, 5.953, 22.148], [4.951, 3.287, 23.246], [1.594, 5.163, 16.212], [1.455, 6.546, 11.48], [10.291, 0.438, 20.049], [6.898, 3.562, 15.298], [0.143, 1.137, 12.604], [8.622, 0.61, 14.817], [9.506, 10.472, 16.237], [0.269, 9.859, 14.971], [4.938, 1.511, 14.173], [0.196, 5.376, 12.99], [9.823, 10.47, 13.55], [3.449, 9.723, 14.552], [2.725, 1.45, 15.321], [0.24, 3.144, 18.636], [6.218, 1.116, 16.453], [7.214, 4.083, 13.617], [1.778, 3.466, 16.584], [4.805, 9.871, 19.135], [4.484, 3.093, 16.164], [4.618, 7.184, 14.838]]}, "structure_after_r2SCAN": {"cell_angstrom": [10.5, 10.5, 29.0], "elements": "O O Si O O O O O O Si Si Si Si O O Si O Si O O O Si Si O O Si O O Si O O O O Si O Si Si O O Si O O O O O O O O Si O O O Si O O O O Si Si Si Si O Si Si O O O O O Si O O Hf O O Hf O Hf Hf O O O Hf Hf O O Hf O Hf O Hf O O O Hf O Hf O O O O O Hf O O O O O O O O O O O O O O O O Hf O O Hf Hf O O O Hf O O Hf Hf O O O Hf O O Hf Hf O Hf Hf Hf Al O O O O O Al O O La Al O O O O Al O La La La", "tags": "11001001010010001110111011101010100111100110100101100101011000010011101021212121212121112222221211111221222211121111211111121122221122221221212211111111111111111111", "positions_angstrom": [[8.178, 3.29, 12.398], [4.391, 8.34, 9.917], [0.344, 5.976, 6.253], [9.718, 9.804, 5.442], [5.275, 1.834, 10.338], [4.152, 6.838, 7.94], [7.251, 0.693, 5.326], [9.328, 4.823, 10.719], [0.529, 8.757, 7.56], [6.112, 0.589, 11.044], [0.458, 9.596, 8.932], [3.5, 6.407, 6.513], [5.508, 5.547, 11.849], [6.832, 5.11, 6.803], [0.654, 3.058, 7.985], [5.507, 4.121, 6.671], [6.902, 10.373, 9.808], [9.525, 8.841, 11.408], [7.807, 6.009, 8.99], [6.113, 8.684, 7.946], [1.684, 2.298, 10.33], [5.603, 3.326, 9.754], [8.284, 6.066, 10.508], [4.323, 5.068, 6.056], [0.464, 8.535, 12.121], [1.747, 8.116, 11.208], [5.696, 4.906, 13.329], [5.189, 3.599, 8.179], [0.486, 2.092, 9.29], [5.562, 2.706, 5.799], [7.018, 5.839, 11.43], [8.28, 10.356, 7.529], [6.99, 0.998, 12.289], [6.818, 10.139, 8.212], [4.544, 0.043, 5.409], [1.699, 2.218, 11.969], [3.935, 1.511, 13.704], [5.244, 9.866, 11.766], [9.667, 9.446, 9.912], [5.759, 1.071, 5.963], [3.595, 9.379, 7.56], [4.938, 7.085, 12.124], [7.234, 3.419, 9.904], [9.48, 6.137, 7.183], [1.379, 3.642, 12.615], [8.721, 3.647, 7.533], [3.735, 7.748, 5.551], [1.672, 8.982, 9.834], [0.486, 8.895, 5.926], [9.587, 2.29, 10.138], [8.957, 7.358, 11.136], [1.92, 6.02, 6.731], [4.563, 8.34, 8.364], [3.15, 9.399, 19.113], [1.916, 9.595, 5.481], [4.934, 4.513, 10.723], [0.292, 7.362, 5.357], [4.448, 8.52, 11.471], [0.682, 3.49, 16.662], [8.717, 0.44, 6.058], [3.476, 9.358, 5.932], [0.119, 4.393, 5.774], [10.071, 3.192, 6.768], [8.563, 3.325, 10.847], [9.642, 1.796, 6.056], [0.574, 0.648, 8.556], [2.987, 8.696, 12.099], [3.22, 1.71, 12.285], [5.613, 3.782, 17.765], [8.234, 5.179, 7.67], [8.887, 9.727, 12.556], [5.866, 0.78, 7.559], [6.973, 6.981, 21.646], [0.755, 1.861, 16.332], [5.224, 8.094, 21.355], [10.694, 8.467, 16.521], [6.972, 5.608, 23.118], [4.969, 5.317, 18.954], [1.726, 4.317, 22.746], [3.336, 4.279, 19.13], [3.475, 5.608, 23.117], [7.484, 9.55, 18.486], [8.725, 9.568, 22.742], [2.313, 10.938, 15.623], [1.727, 10.823, 21.16], [5.146, 8.85, 17.062], [7.278, 8.648, 16.666], [7.225, 1.742, 19.26], [3.473, 6.981, 21.644], [3.474, 10.858, 23.118], [10.474, 1.734, 21.642], [10.474, 5.611, 23.119], [3.475, 3.167, 23.173], [6.975, 8.417, 23.171], [1.852, 10.973, 19.064], [1.726, 5.572, 21.162], [8.676, 5.667, 15.766], [10.524, 6.616, 19.576], [3.454, 6.781, 19.509], [8.293, 4.678, 17.717], [8.919, 1.547, 17.32], [8.723, 5.572, 21.163], [8.725, 4.317, 22.746], [10.766, 9.81, 18.041], [10.474, 3.169, 23.17], [3.474, 8.417, 23.169], [5.224, 2.846, 21.356], [10.474, 8.42, 23.17], [0.258, 6.715, 15.226], [4.487, 6.217, 17.196], [6.591, 9.485, 14.847], [8.723, 10.822, 21.158], [10.011, 4.112, 15.758], [9.006, 9.572, 16.14], [3.41, 1.581, 19.622], [3.02, 11.271, 17.339], [8.724, 8.097, 21.355], [3.175, 6.221, 14.756], [9.029, 7.246, 17.277], [6.894, 0.854, 14.333], [1.683, 6.754, 17.452], [2.319, 8.836, 16.172], [8.682, 6.082, 18.999], [6.974, 1.732, 21.646], [6.927, 6.896, 15.734], [6.837, 6.586, 19.439], [10.474, 10.86, 23.112], [1.726, 9.568, 22.742], [5.224, 10.819, 21.161], [1.726, 2.849, 21.355], [8.836, 10.934, 19.011], [1.723, 5.367, 19.095], [5.225, 5.57, 21.16], [6.975, 3.167, 23.172], [6.975, 10.858, 23.117], [5.225, 9.565, 22.744], [8.632, 5.599, 13.78], [8.724, 2.848, 21.354], [3.474, 1.732, 21.646], [3.435, 7.974, 17.81], [1.724, 8.097, 21.354], [7.335, 2.863, 17.278], [10.473, 6.983, 21.646], [5.225, 4.316, 22.744], [1.819, 6.024, 15.806], [1.728, 6.537, 11.131], [10.56, 1.408, 19.582], [7.264, 3.951, 15.338], [0.668, 1.101, 12.497], [8.899, 1.195, 14.484], [9.761, 11.28, 15.996], [0.467, 10.232, 14.942], [5.368, 2.201, 13.889], [0.399, 5.582, 12.762], [10.004, 10.772, 13.416], [3.846, 10.464, 14.285], [3.031, 2.236, 14.846], [0.557, 3.961, 18.221], [6.341, 1.414, 16.295], [7.423, 4.334, 13.586], [2.042, 4.307, 16.196], [5.159, 10.914, 18.619], [4.504, 4.145, 15.571], [4.724, 7.933, 14.748]]}, "run_times": ["melt and quench of 2 cells with the learned potential PET-MAD, 64 runs (164 atoms): 2,289 to 4,539 s each on 4 vCPUs (AMD EPYC, Intel Xeon).", "r²SCAN relaxation, 128 runs (164 atoms): 127 to 995 s each on 16 vCPUs (AMD EPYC, Intel Xeon).", "HSE06 single point, 4 runs (164 atoms): 463 to 758 s each on 16 vCPUs (AMD EPYC)."]}